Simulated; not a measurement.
{"subject": "InGaZnO₄ with I on 6.25% of the O sites (3.1×10²¹ cm⁻³)", "series": ["Dopants on 6.25% of the O sites of InGaZnO₄ (3.1×10²¹ cm⁻³)", "I on O in InGaZnO₄"], "host": {"name": "InGaZnO₄", "space_group": "R3m", "conventional_vectors_ang": {"a": [-1.655, 2.867, 0.0], "b": [3.311, 0.0, 0.0], "c": [0.0, 0.0, -25.765]}, "about": "Its lattice was relaxed beforehand in our DFT code, with r²SCAN. It's a crystal with its Ga and Zn in separate layers. Real IGZO has those mixed, and in transistors is mostly amorphous.", "conduction_edge_at": "Γ", "valence_edge_at": "0.33 of the way from Γ to Z"}, "cell": {"about": "One neutral dopant in a periodic cell with the undoped lattice, so the dopants form an ordered array, all of them substitutional, with no pairs, clusters or compensating defects. It doesn't show whether so much can be dissolved, or how much of it would be active in a real sample. In particular, one neutral dopant can't form a negative DX centre by taking another's electron.", "formula": "Zn4In4Ga4O15I", "nearest_dopants_apart_ang": 6.6, "vectors_ang": [[-3.311, 5.734, 0.0], [6.621, 0.0, 0.0], [0.0, -3.823, -8.588]]}, "structure": {"method": "r²SCAN in VASP 6.6.1 (our patched build), on a k-mesh of 4×4×4, shifted off Γ, with our own optimiser. PBEsol first relaxed 9 starts with no symmetry in a cell of 63 atoms: the dopant on each of the 4 distinct sites, and on the best one or two, with its neighbours moved out or in, with a bond broken in either of two ways, and shaken. r²SCAN then relaxed the lowest few there, each with the symmetry that it nearly had, and the best once more with no symmetry and a bond stretched. The lowest, and up to three others that might be lower at this concentration, were then relaxed in this cell. A form with less symmetry is taken only if it's lower by about 0.03 eV. In r²SCAN, a dopant whose valence differs from the replaced atom's began with a moment, and unless one is given lost it, or was lower without it. A hybrid's own relaxation, which wasn't run, might trap a carrier that this leaves free.", "site": "O 3a, beside 1 Ga and 3 Zn", "point_group": "3m", "keeps_the_site's_symmetry": true, "dopant's_move_ang": 0.32, "bonds_ang": ["Zn 2.453", "Zn 2.453", "Zn 2.453", "Ga 2.535"], "the_replaced_atom's_bonds_ang": ["Ga 1.971", "Zn 1.993", "Zn 1.993", "Zn 1.993"], "atoms_near_the_dopant_ang": ["I 0.000 0.000 0.000", "Zn -2.082 1.202 -0.489", "Zn 2.082 1.202 -0.489", "Zn 0.000 -2.404 -0.489", "Ga 0.000 0.000 2.535", "O -1.668 0.963 -2.343", "O 1.668 0.963 -2.343", "O 0.000 -1.926 -2.343", "O -1.654 0.955 2.372", "O 1.654 0.955 2.372", "O 0.000 -1.909 2.372"], "notes": ["The dopant's neighbours lie only 2.46 Å from the next dopant's, so this structure and its levels may be peculiar to this array."]}, "lattice_strain": {"method": "r²SCAN in VASP 6.6.1 (our patched build): the doped cell's stress, less the undoped cell's and corrected for the plane waves' cutoff and the forces left on its atoms, over the host's stiffness. This is the strain that would free the cell, to first order, averaged over the dopant's orientations. It includes the free carriers' own effect. The bands below are at the undoped lattice, and the gap's further change is the undoped host's under this strain, in r²SCAN.", "known_error": "Against measured lattices, for 17 dopants in Si, Ge, diamond, GaAs, GaSb and two oxides, the median error in the strain over the dopants' density was 0.25 Å³, or 9%, with every sign right, which passed our check. In those oxides, Nb's in SrTiO₃ was 1% too large, and Sn's in In₂O₃ 37% too small. It has no layered host.", "mean_linear_strain_percent": 2.619, "by_axis_percent": {"across c": 1.503, "along c": 4.851}, "linear_strain_over_the_dopants'_density_ang3": 8.54, "gap's_further_change_eV": -0.36}, "bands": {"method": "Each method is a self-consistent run in VASP 6.6.1 (our patched build) on the structure above, with a Gaussian smearing of 0.08 eV and no spin–orbit coupling. Our own script unfolds its orbitals by projecting them on the host's Bloch states. A doped cell's band edge is where most of the weight of the host's edge state has gone, so the dopant's own states may lie in the gap beyond it. Where the dopant splits degenerate states, an edge or valley is the mean of those that fold onto one k-point of the cell. Changes are from the same cell with no dopant, and an edge's own shift is against the mean potential at the cores of the host's atoms beyond the dopant's neighbours. A share on an atom is that of the weight within all the atoms' spheres. Carriers count as free where over half of their orbital (or 35%, if that gives a whole number of them) lies on the host's few states nearest the edge, or nearly all on its nearest dozen, and the edge itself holds some. Two filled orbitals that share one such state evenly count as one. The plane waves reach 430 eV, with the PAW files Ga_d_GW, I_GW, In_d_GW, O_GW and Zn_GW. Levels are from the doped cell's valence edge, and their ranges are over the k-points that were run. The dopant's own are the states with over a quarter of their weight on it, within the energies that were looked at. For these levels, an edge that isn't well defined is taken as the undoped cell's, aligned by the potential at the cores, or, in a cell with no free carriers or partly filled band, as its lowest empty level, if that is higher.", "known_error": "Which of a dopant's carriers are bound, and its own levels, weren't checked against measurements, and one dopant in a cell can't be a mixture of charge states. Mo on 6.25% of In₂O₃'s In sites has no free electrons here in HSE06, though measured Mo-doped films have 2 to 5×10²⁰ cm⁻³. In our tests on F in ZnO and Al in Si, a cutoff of 620 eV with finer grids moved the meta-GGAs' change of gap, Fermi level and mass by at most 1%. For Al in 54 atoms of Si, a finer k-mesh moved HSE06's by 3%, 1% and under 1%. The array's shape matters. For 147 dopants in two shapes of cell, scaled to one concentration, r²SCAN's change of gap differed by a median of 0.012 eV (28% of it), and for one in ten by over 0.04 eV, or more than its own size. ", "HSE06, a screened hybrid": {"k_mesh": "3×3×3, through Γ", "spin": "It was run without spin.", "outcome": "The dopant mixes so strongly with the host's conduction band that its electrons are neither clearly free nor clearly bound, so they are given no number, Fermi level or mass.", "undoped_gap_eV": 2.996, "conduction_edge": {"note": "It isn't well defined, since the dopant spreads its weight over levels that lie well apart.", "split_between": [{"shift_eV": -0.51, "weight_percent": 78}, {"shift_eV": 2.225, "weight_percent": 11}]}, "valence_edge": {"note": "It isn't well defined, since the dopant spreads its weight over levels that lie well apart.", "split_between": [{"shift_eV": -0.403, "weight_percent": 19}, {"shift_eV": 0.367, "weight_percent": 30}]}, "impurity_bands_in_the_gap": [{"mean_eV": 0.22, "range_eV": [-0.01, 0.38], "filled_percent": 100, "on_the_dopant_percent": 36, "on_its_neighbours_percent": 10, "can_hold_electrons": 4}], "dopant's_own_levels": [{"shell": "p", "lies": "in the gap", "mean_eV": 0.15, "range_eV": [-0.3, 0.38], "filled_percent": 100, "on_the_dopant_percent": 35}], "energies_looked_at_eV": [-1.5, 6.5]}, "r²SCAN, a meta-GGA": {"k_mesh": "6×6×6, shifted off Γ", "spin": "It was run without spin.", "outcome": "The dopant mixes so strongly with the host's conduction band that its electrons are neither clearly free nor clearly bound, so they are given no number, Fermi level or mass.", "undoped_gap_eV": 1.748, "conduction_edge": {"note": "It isn't well defined, since the dopant spreads its weight over levels that lie well apart.", "split_between": [{"shift_eV": -0.226, "weight_percent": 80}, {"shift_eV": 2.234, "weight_percent": 9}]}, "valence_edge": {"note": "It isn't well defined, since the dopant spreads its weight over levels that lie well apart.", "split_between": [{"shift_eV": -0.525, "weight_percent": 20}, {"shift_eV": 0.074, "weight_percent": 34}]}, "dopant's_own_levels": [{"shell": "p", "lies": "in the valence band", "mean_eV": -0.11, "range_eV": [-0.49, 0.09], "filled_percent": 100, "on_the_dopant_percent": 30}], "energies_looked_at_eV": [-1.6, 5.2]}, "TASK, a meta-GGA made for band gaps": {"k_mesh": "6×6×6, shifted off Γ", "spin": "It was run without spin.", "outcome": "The dopant mixes so strongly with the host's conduction band that its electrons are neither clearly free nor clearly bound, so they are given no number, Fermi level or mass.", "undoped_gap_eV": 2.669, "conduction_edge": {"note": "It isn't well defined, since the dopant spreads its weight over levels that lie well apart.", "split_between": [{"shift_eV": -0.477, "weight_percent": 74}, {"shift_eV": 1.894, "weight_percent": 14}]}, "valence_edge": {"note": "It isn't well defined, since the dopant spreads its weight over levels that lie well apart.", "split_between": [{"shift_eV": -0.564, "weight_percent": 21}, {"shift_eV": 0.058, "weight_percent": 37}]}, "dopant's_own_levels": [{"shell": "p", "lies": "in the valence band", "mean_eV": -0.16, "range_eV": [-0.54, 0.08], "filled_percent": 100, "on_the_dopant_percent": 29}], "energies_looked_at_eV": [-1.4, 6.2]}, "LAK, a meta-GGA made for gaps and bonding": {"k_mesh": "6×6×6, shifted off Γ", "spin": "It was run without spin.", "outcome": "The dopant mixes so strongly with the host's conduction band that its electrons are neither clearly free nor clearly bound, so they are given no number, Fermi level or mass.", "undoped_gap_eV": 1.981, "conduction_edge": {"note": "It isn't well defined, since the dopant spreads its weight over levels that lie well apart.", "split_between": [{"shift_eV": -0.231, "weight_percent": 78}, {"shift_eV": 2.184, "weight_percent": 10}]}, "valence_edge": {"note": "It isn't well defined, since the dopant spreads its weight over levels that lie well apart.", "split_between": [{"shift_eV": -0.556, "weight_percent": 21}, {"shift_eV": 0.066, "weight_percent": 35}]}, "dopant's_own_levels": [{"shell": "p", "lies": "in the valence band", "mean_eV": -0.13, "range_eV": [-0.51, 0.09], "filled_percent": 100, "on_the_dopant_percent": 30}], "energies_looked_at_eV": [-1.7, 5.5]}}, "run_times": ["PBEsol relaxation of a doped cell in VASP, 9 runs (63 atoms): 242 to 629 s each on 8 vCPUs (AMD EPYC, Intel Xeon).", "r²SCAN relaxation of a doped cell in VASP, 2 runs (63 atoms): 3,687 to 5,256 s each on 32 vCPUs (Intel Xeon).", "r²SCAN relaxation of a doped cell in VASP (28 atoms): 1,914 s on 8 vCPUs (AMD EPYC).", "r²SCAN bands of the doped cell in VASP (28 atoms): 867 s on 16 vCPUs (AMD EPYC).", "r²SCAN stress of the doped cell in VASP (28 atoms): 871 s on 16 vCPUs (AMD EPYC).", "r²SCAN stress of the undoped cell in VASP (28 atoms): 1,023 s on 16 vCPUs (AMD EPYC).", "r²SCAN bands of the undoped cell in VASP (28 atoms): 681 s on 16 vCPUs (AMD EPYC).", "r²SCAN bands of the undoped cell with carriers in a uniform background in VASP (28 atoms): 618 s on 16 vCPUs (AMD EPYC).", "TASK bands of the doped cell in VASP (28 atoms): 570 s on 16 vCPUs (Intel Xeon).", "TASK bands of the undoped cell in VASP (28 atoms): 800 s on 16 vCPUs (Intel Xeon).", "TASK bands of the undoped cell with carriers in a uniform background in VASP (28 atoms): 610 s on 16 vCPUs (AMD EPYC).", "LAK bands of the doped cell in VASP (28 atoms): 890 s on 16 vCPUs (AMD EPYC).", "LAK bands of the undoped cell in VASP (28 atoms): 643 s on 16 vCPUs (AMD EPYC).", "LAK bands of the undoped cell with carriers in a uniform background in VASP (28 atoms): 654 s on 16 vCPUs (AMD EPYC).", "HSE06 bands of the doped cell in VASP (28 atoms): 2,358 s on 32 vCPUs (Intel Xeon).", "HSE06 bands of the undoped cell in VASP (28 atoms): 2,366 s on 32 vCPUs (AMD EPYC).", "HSE06 bands of the undoped cell with carriers in a uniform background in VASP (28 atoms): 2,464 s on 32 vCPUs (AMD EPYC)."]}